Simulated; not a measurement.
{"formula": "MgHf2ZrRh4", "space_group": "R-3m", "property": "plasma frequency and Fermi velocity", "method": {"name": "r²SCAN", "program": "The DFT code and BoltzTraP2 26.3.1", "known_error": "In our tests on 28 metals, its plasma frequencies missed the measured ones by 13% in the median and were mostly too high, most of all in the magnets Fe and FeSn, at 1.7 and 2.6 times the measured."}, "notes": ["BoltzTraP2 interpolated the bands from 396 irreducible k-points. The sums over the Fermi surface are at 300 K, without spin–orbit coupling. The plasma frequency is Drude's, unscreened. All electrons are taken to have one mean free path λ, which isn't calculated. Correlations that make electrons heavier are left out."], "values": {"plasma_frequency_eV": 4.78, "rms_fermi_velocity_1e5_m_per_s": 4.47, "resistivity_times_mean_free_path_1e-16_ohm_m2": 10.3, "lowest_plasma_frequency_eV": 4.67, "highest_plasma_frequency_eV": 4.83, "resistivity_times_mean_free_path_along_best_axis_1e-16_ohm_m2": 10.3, "resistivity_times_mean_free_path_along_worst_axis_1e-16_ohm_m2": 10.4}, "structure": {"cell": {"a": 4.568, "c": 22.362}, "sites": [["Mg", "3a", 0, 0, 0], ["Hf", "6c", 0, 0, 0.255], ["Zr", "3b", 0, 0, 0.5], ["Rh", "6c", 0, 0, 0.1278], ["Rh", "6c", 0, 0, 0.3781]], "relaxed_in": "r²SCAN", "starting_structure": "a calculated one from the Alexandria database"}, "ground_state": {"method": "r²SCAN", "program": "dft", "energy_above_hull_meV_per_atom": 50, "magnetic_order": "none"}, "notes_on_the_results": {"notes": ["The plasma frequency is 4.83 eV in the ab plane and 4.67 along c, with a root mean square of 4.78. On their own k-mesh, these sums have 0.74 states per eV and atom at the Fermi level.", "The resistivity times λ is 10.3 × 10⁻¹⁶ Ω m² in the ab plane and 10.4 along c, with a harmonic mean of 10.3."]}, "run_times": {"this_property": ["r²SCAN single point with band energies (8 atoms, 392 k-points, bands at 58 k-points): 26 s on 4 vCPUs (Intel Xeon).", "r²SCAN single point with band energies, 4 runs (8 atoms, 392 k-points): from 9 s (bands at 320 k-points) to 27 s (bands at 396 k-points) on 16 vCPUs, summing to 65 s.", "BoltzTraP2, band interpolation and Boltzmann transport, 3 runs (8 atoms, 5 bands): from 5 s (58 irreducible k-points) to 9 s (396 irreducible k-points) on 4 vCPUs (AMD EPYC), summing to 20 s.", "Together these used 20 vCPU-minutes."]}}